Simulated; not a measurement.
{"formula": "C16H16Cl2O2Sn", "space_group": "Cc", "property": "spin–orbit splittings at the band edges", "method": {"name": "r²SCAN with spin–orbit coupling", "program": "dft", "known_error": "In our tests on 11 semiconductors with no atom heavier than tellurium, r²SCAN's split-off energies were typically 5% under the measured ones (in Carrier and Wei, arXiv:cond-mat/0403409), while its gaps are usually too narrow, and its spin splittings have had only one test against measurement (Sakano et al., arXiv:1205.3005)."}, "notes": ["The bands, and so the gap, were made self-consistent with spin–orbit coupling, with no atom moved.", "Coordinates of k are in the reciprocal axes of the conventional cell.", "The remaining notes are on the crystal's structure and ground state.", "The gap in r²SCAN+rVV10 is typically 20 to 30% too narrow, by our tests."], "values": {"r²SCAN_gap_without_the_coupling_eV": 4.28, "r²SCAN_gap_with_the_coupling_eV": 4.28, "valence_top_at": "near k = (0, 0.83, 0)", "conduction_bottom_at": "near k = (0.42, 0.58, −0.17)", "valence_spin_splitting_meV": 3, "valence_spin_splitting_coefficient_α_eV_Å": "under 0.05", "conduction_spin_splitting_meV": 1, "conduction_spin_splitting_coefficient_α_eV_Å": "under 0.05"}, "structure": {"cell": {"a": 12.336, "b": 11.811, "c": 11.208, "beta": 92.93}, "sites": [["Sn", "4a", -0.0011, 0.0446, -0.001], ["H", "4a", 0.0022, 0.4672, 0.7009], ["H", "4a", 0.1018, 0.1293, 0.6934], ["H", "4a", 0.1491, 0.1864, 0.4002], ["H", "4a", 0.1459, 0.266, 0.9851], ["H", "4a", 0.1463, 0.4373, 0.859], ["H", "4a", 0.1842, 0.4861, 0.5888], ["H", "4a", 0.2311, 0.0639, 0.9069], ["H", "4a", 0.2559, 0.3683, 0.538], ["H", "4a", 0.2827, 0.2108, 0.7389], ["H", "4a", 0.2927, 0.4282, 0.678], ["H", "4a", 0.3136, 0.4449, 0.9391], ["H", "4a", 0.3575, 0.3944, 0.0808], ["H", "4a", 0.3561, 0.1745, 0.1682], ["H", "4a", 0.3591, 0.3501, 0.2882], ["H", "4a", 0.4114, 0.019, 0.4537], ["H", "4a", 0.4376, 0.1575, 0.6181], ["C", "4a", 0.0029, 0.1948, 0.8944], ["C", "4a", 0.0026, 0.3909, 0.7545], ["C", "4a", 0.0258, 0.136, 0.2654], ["C", "4a", 0.0836, 0.2255, 0.3458], ["C", "4a", 0.0834, 0.2768, 0.9141], ["C", "4a", 0.0837, 0.3738, 0.8435], ["C", "4a", 0.1535, 0.0258, 0.5476], ["C", "4a", 0.1692, 0.1035, 0.6411], ["C", "4a", 0.2418, 0.0048, 0.9809], ["C", "4a", 0.2715, 0.1498, 0.6669], ["C", "4a", 0.2652, 0.4484, 0.5863], ["C", "4a", 0.3438, 0.0419, 0.5068], ["C", "4a", 0.3435, 0.4713, 0.0283], ["C", "4a", 0.3586, 0.1196, 0.5995], ["C", "4a", 0.4208, 0.189, 0.2359], ["C", "4a", 0.4221, 0.2872, 0.3046], ["O", "4a", 0.0131, 0.1596, 0.1566], ["O", "4a", 0.4962, 0.4532, 0.8136], ["Cl", "4a", 0.1406, 0.3365, 0.263], ["Cl", "4a", 0.4891, 0.2206, 0.9467]], "relaxed_in": "r²SCAN+rVV10", "starting_structure": "a measured one from the Crystallography Open Database"}, "ground_state": {"method": "r²SCAN+rVV10", "program": "dft", "energy_above_hull_meV_per_atom": 239, "magnetic_order": "none"}, "notes_on_the_results": {"notes": ["Without the coupling, neither edge is a threefold level that lies clear of the other bands, so no split-off energy is given.", "Spins at the valence edge: the band's two branches lie 3.3 meV apart. The edge lies 0.089 Å⁻¹ from the zone-boundary point k = (1, 0, 0), where time reversal makes them meet, and 2.3 meV higher than the band there. Near that point they have no splitting that is linear in k, or one with a coefficient under 0.05 eV Å. The fit gives about 0.026, which is too small to be resolved here.", "Spins at the conduction edge: the band's two branches lie within 1 meV of each other. Near the zone-boundary point k = (0.5, 0.5, 0) they have no splitting that is linear in k, or one with a coefficient under 0.05 eV Å."]}, "run_times": {"this_property": ["r²SCAN single point, 2 runs (74 atoms): 15 s (16 k-points) and 39 s (60 k-points) on 16 vCPUs (AMD EPYC).", "r²SCAN single point with band energies, 2 runs (74 atoms, 16 k-points): 59 s (bands at 45 k-points) and 62 s (bands at 52 k-points) on 16 vCPUs (AMD EPYC).", "r²SCAN+SOC single point with band energies (74 atoms, 16 k-points, with a search for the band edges over many further k-points): 3.5 min on 16 vCPUs (AMD EPYC).", "Together these used 1.7 vCPU-hours."]}}